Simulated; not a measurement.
{"formula": "WNi6Rh", "space_group": "I4/mmm", "property": "orbital make-up of the electronic states", "method": {"name": "r²SCAN, with Löwdin's projections of the states", "program": "our DFT code", "known_error": "In our tests on 61 crystals, our DFT code and VASP agreed within 0.05 eV on a centre and 1 point on a share nine times in ten, but another choice of orbitals often changes a share by 10 to 60% of itself, and typically moves a centre by 0.1 eV, or by 0.3 for an early metal's d and 0.7 for a metal's p."}, "notes": ["Our DFT code projects the states on free atoms' orbitals, made orthogonal by Löwdin's method, and our own script averages over energy, so counts and shares are approximate.", "A shell's centre is the mean energy of the middle 80% of its filled states, over all its element's atoms, and its marks are the means around their 10% and 90% points. Its count includes its share of the bonds, so a formally empty shell has one too.", "Energies are from the Fermi level, and states are counted down to −12 eV, or −17 for W 5d. A shell may have gaps between its marks, so its centre is a mean and needn't be a level. Weight in a distant band can pull a mark far out, and the centre too.", "Densities of states are of both spins, and are converged to about 5%, except beside narrow peaks and in dips. Those at the Fermi level are averaged over about 0.1 eV, so beside a steep edge they take in its tail.", "The rest of the states lies in shells that aren't named, such as most elements' outer s, or in no orbital, as between the atoms. Most metals' empty p shells aren't projected on, so their neighbours' counts and shares take in part of that weight.", "These states are calculated without spin–orbit coupling, which would split W 5d.", "The remaining notes are on the crystal's structure and ground state.", "r²SCAN can give a metal moments that are too large, or that the real one lacks, and can choose the wrong order."], "structure": {"cell": {"a": 3.649, "c": 13.884}, "sites": [["W", "2a", 0, 0, 0], ["Ni", "4e", 0, 0, 0.2523], ["Ni", "8g", 0, 0.5, 0.1303], ["Rh", "2b", 0, 0, 0.5]], "relaxed_in": "r²SCAN", "starting_structure": "a calculated one from the Alexandria database"}, "values": {"filled_shells": {"W 5d": {"electrons_per_atom": 4.9, "centre_eV": -3.9, "lower_mark_eV": -6.1, "upper_mark_eV": -1.2}, "Ni 3d": {"electrons_per_atom": 8.8, "centre_eV": -2.11, "lower_mark_eV": -4.1, "upper_mark_eV": -0.6}, "Rh 4d": {"electrons_per_atom": 8.3, "centre_eV": -3.86, "lower_mark_eV": -6.0, "upper_mark_eV": -1.1}}, "states_at_the_fermi_level_per_eV_per_atom": 1.01, "mean_states_per_eV_per_atom_in_ranges_from_the_fermi_level": {"−1.5 to 0 eV": 1.72, "−0.3 to 0 eV": 1.22, "0 to 0.3 eV": 0.83, "0 to 1.5 eV": 0.81}, "shares_at_the_fermi_level_percent": {"Ni 3d": 79, "W 5d": 10, "Rh 4d": 4, "the rest": 7}, "states_at_the_fermi_level_per_eV_per_atom_of_its_element": {"W 5d": 0.79, "Ni 3d": 1.07, "Rh 4d": 0.34}}, "ground_state": {"method": "r²SCAN", "program": "our DFT code", "energy_above_hull_meV_per_atom": 79, "magnetic_order": "ferromagnetic"}, "notes_on_the_results": {"notes": ["Within 1.5 eV of the Fermi level the density of states, per eV and atom and averaged over about 0.1 eV, is highest (2.31) at the lower end of that range. Within 1.5 eV of the Fermi level it is lowest (0.57) at +0.95 eV."]}, "run_times": {"this_property": ["Our DFT code, r²SCAN single point with density of states (8 atoms, 10×10×10 k-mesh, 19×19×19 k-mesh for the density of states, spin-polarised): 61 s on 16 vCPUs (AMD EPYC)."]}}